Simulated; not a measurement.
{"formula": "Li6O(AsO4)Br", "space_group": "F-43m", "property": "Bader charges", "method": {"name": "r²SCAN, with Bader's analysis of the density", "program": "our DFT code", "known_error": "In our tests on over 100 crystals, our DFT code's and VASP's mean charges of an element differed by 0.01 e in the median, and by about 0.3 e at most, in perchlorates, where our DFT code's match a calculation with all the electrons."}, "notes": ["Sites are numbered by element in the order of the structure's list, and are given only where an element's atoms differ by 0.05 e or more.", "A Bader charge is not an oxidation state: in a salt it's usually smaller, and in an alloy it also counts how the atoms share the space.", "Our own script averages the atoms' charges, and gives any maximum of the density on a bond between two like atoms of a non-metal or metalloid to those atoms.", "The remaining notes are on the crystal's structure and ground state.", "The gap in r²SCAN is typically 20 to 30% too narrow, by our tests."], "structure": {"cell": {"a": 8.43}, "sites": [["Li", "24f", 0.2334, 0, 0], ["As", "4c", 0.25, 0.25, 0.25], ["O", "4a", 0, 0, 0], ["O", "16e", 0.3657, 0.3657, 0.3657], ["Br", "4d", 0.75, 0.75, 0.75]], "relaxed_in": "r²SCAN", "starting_structure": "a calculated one, made by putting other elements into a structure from the Materials Project or the Crystallography Open Database and relaxing it with the learned potential PET-OMat"}, "values": {"mean_charges_e": {"Li": 0.9, "As": 2.78, "O": -1.45, "Br": -0.89}, "charges_of_unlike_sites_e": {"O1": -1.73, "O2": -1.38}, "mean_basin_volumes_Å3": {"Li": 3.2, "As": 7.5, "O": 17.3, "Br": 36.5}}, "ground_state": {"method": "r²SCAN", "program": "our DFT code", "energy_above_hull_meV_per_atom": 10, "magnetic_order": "none"}, "run_times": {"this_property": ["Our DFT code, r²SCAN single point with Bader charges (13 atoms, 7×7×7 k-mesh): 12 s on 4 vCPUs (AMD EPYC)."]}}